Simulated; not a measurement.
{"material": "amorphous Ge₂₂Se₄₈Te₃₀", "family": "infrared chalcogenide glasses", "design": {"base": "Se", "second": "Te", "second_percent": 30, "third": "Ge", "third_percent": 22, "fourth": null, "fourth_percent": 0}, "nominal_atomic_percent": {"Ge": 22.0, "Se": 48.0, "Te": 30.0}, "method": "One cell of this glass, which learned potentials quenched from the melt and DFT then relaxed. One cell's values scatter about the glass's. The melts were cooled under a load, which was chosen to bring six trial glasses near their measured densities. So fast a quench leaves more disorder than a real glass has, and the composition may really crystallise or unmix. VASP then calculated the cells in r²SCAN+rVV10 at one k-point, without spin. A cell counts as relaxed if no force is over 0.15 eV/Å. A learned potential proposes how the ions follow a strain or a field, and directions in which it slides are pinned. That can leave one cell's modulus a fifth too high. The moduli are Voigt's averages, an upper bound. Neighbours are counted within 0.4 Å of the sum of their covalent radii but not across four-membered rings, and their means are over the atoms. The mean bond length averages each kind of bond's median. The formation energy is from the elements' crystals and molecules, whose runs had their own cutoff and k-meshes, with no correction. The electrons' responses are plain r²SCAN's. The spectrum is of independent electrons on a finer mesh, with the empty bands raised by HSE06's shift. Tauc's line is fitted where α is 100,000 to 400,000 per cm. The index is at 1550 nm, from that spectrum alone. The index leaves out the defects' absorption, below the Tauc gap or under 0.25 eV in r²SCAN. A nearly gapless cell's index can be a fifth from the others'.", "check_against_measurements": {"summary": "Against measurements on chalcogenide films and glasses, this method's mean error, and its root-mean-square error in a change, were: density 3% low and 4% (32 cases, and 1 with no value); Young's modulus 14% low and 20% (32 cases); index 7% high and 11% (18 cases); dielectric constant κ 4% high and 24% (8 cases, and 2 with no value); Tauc gap 22% low and 29% (27 cases). Over amorphous materials of all sorts, they were 1% high and 2% for 50 bond lengths, and 1% high and 13% for 53 coordination numbers. Between like materials the Tauc gap did no better than predicting no change. There were too few cases to judge dielectric constant κ. No formation energy or thermal conductivity was compared.", "properties": {"density": {"bar": "met", "least_change_taken_as_resolved": "10%"}, "Young's modulus": {"bar": "missed, with an error in a change of 20%, against a bar of 13% and 44% for predicting no change", "least_change_taken_as_resolved": "22%"}, "refractive index": {"bar": "missed, with an error in a change of 11%, against a bar of 3.5% and 22% for predicting no change", "least_change_taken_as_resolved": "13%"}, "mean bond length": {"bar": "missed, with an error in a change of 2.7% among films, against a bar of 2% and 22% for predicting no change", "least_change_taken_as_resolved": "4%"}, "mean coordination number": {"bar": "missed, with an error in a change of 13% (15% among films), against a bar of 10% and 69% for predicting no change", "least_change_taken_as_resolved": "17%"}}, "failed": {"Tauc gap, between like materials": "an error in a change of 29%, against a bar of 9% and 24% for predicting no change"}}, "atoms_in_the_cell": {"Ge": 22, "Se": 48, "Te": 30}, "density_g_per_cm3": 4.678, "youngs_modulus_gpa": 15.774, "mean_coordination": 2.46, "mean_bond_length_angstrom": 2.484, "formation_energy_ev_per_atom": -0.077, "bulk_modulus_gpa": 12.432, "shear_modulus_gpa": 6.121, "failures": [], "structure_from_the_learned_potential": {"cubic_cell_side_angstrom": 14.871, "positions_angstrom": {"Ge": [[10.274, 9.725, 14.369], [0.48, 2.501, 3.478], [12.604, 7.892, 5.005], [4.505, 2.116, 14.333], [14.662, 9.957, 4.038], [10.098, 1.656, 4.702], [9.439, 9.092, 6.59], [8.225, 6.764, 9.406], [6.819, 14.863, 5.612], [12.34, 12.559, 13.076], [9.966, 4.13, 14.372], [5.295, 8.264, 1.347], [14.602, 4.779, 5.258], [11.236, 5.785, 11.495], [3.424, 13.768, 6.45], [7.021, 10.723, 0.572], [8.611, 12.635, 12.694], [3.304, 6.033, 14.005], [5.944, 8.575, 7.436], [1.952, 0.646, 1.575], [1.424, 12.516, 3.47], [9.974, 12.851, 6.798]], "Se": [[14.02, 12.007, 3.006], [7.924, 13.941, 7.488], [11.009, 7.505, 14.864], [4.789, 0.861, 6.574], [5.995, 13.401, 3.953], [10.892, 4.161, 9.762], [13.839, 9.518, 6.229], [10.326, 10.816, 8.0], [10.427, 13.972, 13.557], [1.743, 5.323, 6.438], [9.825, 7.019, 7.663], [2.135, 10.324, 4.046], [1.348, 14.066, 5.269], [6.92, 8.716, 9.576], [4.911, 4.433, 14.797], [5.726, 6.276, 6.707], [14.48, 0.839, 2.021], [5.37, 10.494, 2.231], [13.793, 8.037, 2.941], [10.421, 8.614, 4.47], [12.208, 12.426, 10.723], [2.822, 2.007, 3.31], [7.725, 1.913, 4.575], [2.177, 1.559, 14.285], [12.566, 5.734, 6.012], [14.297, 13.724, 13.804], [12.509, 10.575, 14.395], [4.825, 12.054, 5.519], [5.507, 1.05, 12.438], [2.775, 13.295, 1.688], [7.287, 9.653, 5.78], [9.182, 6.126, 0.6], [4.159, 10.117, 7.68], [2.531, 13.408, 8.633], [14.415, 2.434, 5.645], [12.099, 4.589, 13.399], [6.695, 12.83, 14.277], [13.536, 1.068, 10.696], [3.063, 7.72, 0.845], [7.881, 13.873, 10.837], [8.483, 3.114, 12.744], [1.045, 5.214, 14.043], [6.232, 6.79, 2.999], [0.062, 4.764, 2.908], [9.228, 10.714, 1.396], [6.646, 8.672, 14.292], [5.484, 2.739, 10.778], [10.813, 3.505, 3.373]], "Te": [[14.319, 3.538, 10.241], [12.39, 7.889, 10.616], [1.933, 3.398, 11.351], [13.463, 1.204, 13.261], [8.004, 0.141, 0.728], [2.015, 10.8, 14.249], [10.418, 2.155, 1.202], [10.239, 2.15, 11.232], [2.794, 7.034, 4.907], [0.364, 12.173, 7.834], [1.141, 8.837, 12.336], [2.017, 8.806, 8.684], [9.909, 12.424, 4.231], [4.802, 11.058, 11.724], [0.051, 6.837, 10.12], [12.002, 14.389, 7.486], [4.278, 5.241, 3.365], [10.766, 1.911, 7.206], [4.591, 7.047, 11.91], [3.461, 2.301, 9.313], [9.044, 10.143, 12.1], [6.047, 12.34, 9.704], [14.348, 11.038, 10.188], [14.668, 7.462, 14.239], [5.699, 1.286, 1.635], [6.745, 4.813, 8.544], [3.275, 6.518, 9.59], [2.676, 12.699, 12.427], [11.388, 14.571, 3.542], [8.828, 6.716, 11.92]]}}, "structure_relaxed_by_dft": {"cubic_cell_side_angstrom": 14.845, "positions_angstrom": {"Ge": [[10.307, 9.683, 14.371], [0.528, 2.512, 3.499], [12.567, 7.903, 5.029], [4.499, 2.123, 14.288], [14.711, 9.915, 4.031], [10.253, 1.577, 4.555], [9.347, 9.073, 6.588], [8.165, 6.727, 9.396], [6.83, 0.019, 5.528], [12.403, 12.48, 13.057], [10.079, 4.088, 14.312], [5.338, 8.204, 1.382], [14.569, 4.742, 5.376], [11.221, 5.734, 11.348], [3.376, 13.997, 6.431], [7.092, 10.673, 0.624], [8.71, 12.531, 12.593], [3.325, 6.006, 14.006], [5.851, 8.693, 7.534], [1.965, 0.651, 1.513], [1.512, 12.508, 3.428], [9.806, 12.831, 6.874]], "Se": [[14.102, 11.927, 2.914], [7.792, 14.0, 7.53], [11.036, 7.496, 0.181], [4.822, 1.074, 6.389], [5.846, 13.345, 3.998], [10.71, 4.086, 9.664], [13.856, 9.52, 6.227], [10.242, 10.769, 8.022], [10.468, 13.891, 13.509], [1.688, 5.297, 6.61], [9.73, 6.966, 7.622], [2.211, 10.327, 4.121], [1.343, 14.142, 5.129], [6.958, 8.736, 9.625], [4.92, 4.411, 0.023], [5.938, 6.441, 6.619], [14.471, 0.917, 1.976], [5.437, 10.447, 2.278], [13.739, 8.029, 2.949], [10.391, 8.654, 4.478], [12.228, 12.141, 10.729], [2.86, 2.028, 3.226], [7.867, 1.812, 4.359], [2.166, 1.584, 14.189], [12.505, 5.729, 6.031], [14.34, 13.753, 13.678], [12.535, 10.552, 14.474], [4.741, 12.143, 5.722], [5.575, 1.131, 12.419], [2.808, 13.258, 1.594], [7.203, 9.741, 5.826], [9.272, 6.013, 0.696], [4.018, 10.135, 7.864], [2.303, 13.958, 8.565], [14.444, 2.367, 5.678], [12.143, 4.628, 13.255], [6.684, 12.717, 14.139], [13.39, 0.899, 10.502], [3.129, 7.882, 0.658], [7.874, 13.79, 10.802], [8.498, 3.025, 12.818], [1.071, 5.205, 14.004], [6.022, 6.647, 3.075], [0.176, 4.818, 3.033], [9.325, 10.888, 1.34], [6.861, 8.571, 14.391], [5.442, 2.908, 10.838], [11.127, 3.394, 3.258]], "Te": [[14.213, 3.31, 9.917], [12.388, 7.857, 10.518], [1.768, 3.2, 11.163], [13.339, 1.18, 13.059], [7.89, 14.714, 0.669], [1.596, 10.997, 14.255], [10.708, 2.116, 1.067], [10.219, 2.085, 11.212], [2.549, 7.15, 5.131], [0.379, 12.332, 7.755], [1.006, 8.938, 12.345], [1.771, 8.636, 8.795], [9.501, 12.637, 4.297], [4.857, 10.986, 11.908], [0.078, 6.703, 10.223], [11.903, 14.261, 7.498], [3.826, 5.433, 3.341], [10.72, 1.831, 7.094], [4.564, 7.084, 11.929], [3.558, 2.169, 9.295], [9.091, 10.0, 12.074], [6.02, 12.192, 9.763], [14.539, 11.037, 10.093], [14.679, 7.439, 14.319], [5.661, 1.152, 1.573], [6.582, 4.861, 8.487], [3.409, 6.504, 9.545], [2.781, 12.744, 12.54], [11.479, 14.341, 3.581], [8.841, 6.612, 11.906]]}}, "run_times": ["melt and quench on a learned NEP in LAMMPS, and an anneal on PET-MAD-S 1.6, 6 runs (100 atoms): 1,278 to 1,333 s each on 4 vCPUs (AMD EPYC).", "r²SCAN+rVV10 relaxation in VASP, 6 runs (100 atoms): 1,021 to 2,542 s each on 16 vCPUs (AMD EPYC, Intel Xeon).", "r²SCAN response to a field in VASP, 2 runs (100 atoms): 1,997 to 6,376 s each on 16 vCPUs (AMD EPYC, Intel Xeon).", "r²SCAN+rVV10 force constants in VASP, 2 runs (100 atoms): 557 to 619 s each on 16 vCPUs (AMD EPYC, Intel Xeon).", "r²SCAN+rVV10 elastic constants in VASP, 6 runs (100 atoms): 900 to 2,164 s each on 16 vCPUs (AMD EPYC, Intel Xeon).", "HSE06 levels in VASP, 4 runs (100 atoms): 183 to 394 s each on 16 vCPUs (AMD EPYC).", "r²SCAN optical spectrum in VASP, 4 runs (100 atoms): 568 to 942 s each on 16 vCPUs (AMD EPYC).", "r²SCAN response to a field in VASP, with no result, 2 runs: 109 to 147 s each on 16 vCPUs (AMD EPYC)."]}